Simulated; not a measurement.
{"formula": "FeCo2Ni5", "space_group": "Pbam", "property": "magnetocrystalline anisotropy and orbital moments", "method": {"name": "r²SCAN with spin–orbit coupling, in the projected form, by second variation, summed by tetrahedra, without the spins' canting", "program": "dft", "known_error": "On 20 ferromagnetic metals in our tests, given their measured structures and orders, it had the measured easy direction for 16 and the anisotropy constant within a factor of two for 10, but another order can reverse its sign. r²SCAN has no unique form for spins that can tilt. On 60 random magnets with small cells, in the DFT code but with smearing, older PAW data and coarser k-meshes, the spin–orbit part in its multicollinear form, which we trust less, differed from the projected form's by a median of 21%, and had the other sign for 6."}, "notes": ["The anisotropy field is 2K/M, the magnetic hardness is √(K/μ₀M²), and the bound on the energy product is for a coercivity as large as that field.", "The anisotropy is for 0 K, and includes the dipolar energy. We haven't tested the orbital moments against measurements.", "An element's sites are numbered as they come in the structure.", "The remaining notes are on the crystal's structure and ground state.", "r²SCAN puts the magnetic metals Cr, Fe and Co too low in energy beside many of their compounds, so one that has been made can seem unstable, most of all where that element is among its competing phases.", "r²SCAN can give a metal moments that are too large, or that the real one lacks, and can choose the wrong order."], "structure": {"cell": {"a": 5.032, "b": 10.104, "c": 3.386}, "sites": [["Fe", "2a", 0, 0, 0], ["Co", "4h", 0.251, 0.1263, 0.5], ["Ni", "2c", 0, 0.5, 0], ["Ni", "4g", 0.0027, 0.7508, 0], ["Ni", "4h", 0.2468, 0.3745, 0.5]], "relaxed_in": "r²SCAN", "starting_structure": "a calculated one from the Alexandria database"}, "values": {"anisotropy_constant_MJ_per_m3": 0.41, "anisotropy_energy_meV_per_magnetic_atom": 0.028, "easy_axis": "a", "hard_axis": "b", "direction_is_clear_of_the_k_point_error": true, "anisotropy_field_T": 0.77, "magnetic_hardness_parameter": 0.53, "bound_on_the_energy_product_kJ_per_m3": 367, "spin_magnetisation_T": 1.36, "orbital_moments_μB": {"spins along a": {"Fe": 0.049, "Co": 0.078, "Ni1": 0.043, "Ni2": 0.056, "Ni3": 0.042}, "spins along c": {"Fe": 0.045, "Co": 0.08, "Ni1": 0.047, "Ni2": 0.051, "Ni3": 0.036}}}, "ground_state": {"method": "r²SCAN", "program": "dft", "energy_above_hull_meV_per_atom": 50, "magnetic_order": "ferromagnetic"}, "notes_on_the_results": {"notes": ["Spin–orbit coupling is added to the collinear state by second variation. In r²SCAN the spin moments within atomic spheres are Fe 3.01, Co 1.97, Ni1 0.78, Ni2 0.79, Ni3 0.71 μB. The magnetic atoms are taken to be those of Fe, Co, Ni1, Ni2 and Ni3.", "The easiest direction is a. Spins along c cost 0.0278 meV per magnetic atom more, and along b, the hardest, 0.0400. The barrier between the first two is K = 0.41 MJ/m³, to within about 0.03 from the k-points and how they are summed.", "In meV per magnetic atom, the energy along c less that along a is made of +0.0334 from spin–orbit coupling in second variation with smearing, −0.0016 from removing the smearing and −0.0039 from the dipolar fields between the atoms (without a sample's shape). Half the change in each element's spin–orbit energy is Fe +0.0053, Co −0.0302, Ni +0.0580. That splits what two elements cause together equally between them, and would add up to the first part if second order were exact.", "Orbital moments are means over a site's atoms, projected on orthogonalised (Löwdin) atomic orbitals, in second variation, and positive where parallel to the atom's spin.", "The dipolar part is summed over the spin density of the run without spin–orbit coupling. It leaves out each atom's field on itself, taking an atom to be all the points that lie nearest to it.", "In its projected form, r²SCAN sees the spin density only along the direction that is being tested, so a tilt of the spins away from that direction has no exchange field. Symmetry lets the spins cant when they lie along some of these directions. The projected form leaves out the energy of that canting, which can exceed the whole anisotropy, and reverse its sign.", "The finest k-mesh has 1,728 points. The directions' energies are summed on it by tetrahedra, which have no smearing but converge more slowly with the k-mesh. The density, the spin and orbital moments and the elements' shares have a Gaussian smearing of 0.1 eV. The PAW data and the cutoff, of 561 eV, are the defaults of the DFT code."]}, "run_times": {"this_property": ["r²SCAN single point (16 atoms, 216 k-points, spin-polarised): 25 s on 8 vCPUs (Intel Xeon).", "NumPy and SciPy, dipolar sum over the spin density: 5 s on 8 vCPUs (Intel Xeon).", "r²SCAN single point with force-theorem magnetic anisotropy, continued from the converged state (16 atoms, 216 k-points, 1,728-point k-mesh for the non-self-consistent bands, spin-polarised): 4.5 min on 8 vCPUs (Intel Xeon).", "Together these used 40 vCPU-minutes."]}}